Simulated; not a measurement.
{"formula": "Rh4Cu15Au", "space_group": "P4/mmm", "property": "orbital make-up of the electronic states", "method": {"name": "r²SCAN, with Löwdin's projections of the states", "program": "our DFT code", "known_error": "In our tests on 61 crystals, our DFT code and VASP agreed within 0.05 eV on a centre and 1 point on a share nine times in ten, but another choice of orbitals often changes a share by 10 to 60% of itself, and typically moves a centre by 0.1 eV, or by 0.3 for an early metal's d and 0.7 for a metal's p."}, "notes": ["Our DFT code projects the states on free atoms' orbitals, made orthogonal by Löwdin's method, and our own script averages over energy, so counts and shares are approximate.", "A shell's centre is the mean energy of the middle 80% of its filled states, over all its element's atoms, and its marks are the means around their 10% and 90% points. Its count includes its share of the bonds, so a formally empty shell has one too.", "Energies are from the Fermi level, and states are counted down to −12 eV. A shell may have gaps between its marks, so its centre is a mean and needn't be a level. Weight in a distant band can pull a mark far out, and the centre too.", "Densities of states are of both spins, and are converged to about 5%, except beside narrow peaks and in dips. Those at the Fermi level are averaged over about 0.1 eV, so beside a steep edge they take in its tail.", "The rest of the states lies in shells that aren't named, such as most elements' outer s, or in no orbital, as between the atoms. Most metals' empty p shells aren't projected on, so their neighbours' counts and shares take in part of that weight.", "These states are calculated without spin–orbit coupling, which would split Au 5d."], "structure": {"cell": {"a": 3.667, "c": 18.305}, "sites": [["Rh", "2g", 0, 0, 0.2038], ["Rh", "2g", 0, 0, 0.4017], ["Cu", "1c", 0.5, 0.5, 0], ["Cu", "2e", 0, 0.5, 0.5], ["Cu", "2h", 0.5, 0.5, 0.203], ["Cu", "2h", 0.5, 0.5, 0.4011], ["Cu", "4i", 0, 0.5, 0.1045], ["Cu", "4i", 0, 0.5, 0.3025], ["Au", "1a", 0, 0, 0]], "relaxed_in": "r²SCAN", "starting_structure": "a calculated one from the Alexandria database"}, "values": {"filled_shells": {"Rh 4d": {"electrons_per_atom": 8.6, "centre_eV": -2.18, "lower_mark_eV": -4.7, "upper_mark_eV": -0.5}, "Cu 3d": {"electrons_per_atom": 9.8, "centre_eV": -2.62, "lower_mark_eV": -4.2, "upper_mark_eV": -1.2}, "Au 5d": {"electrons_per_atom": 9.7, "centre_eV": -5.15, "lower_mark_eV": -6.4, "upper_mark_eV": -2.2}}, "states_at_the_fermi_level_per_eV_per_atom": 0.64, "mean_states_per_eV_per_atom_in_ranges_from_the_fermi_level": {"−1.5 to 0 eV": 1.36, "−0.3 to 0 eV": 0.69, "0 to 0.3 eV": 0.58, "0 to 1.5 eV": 0.29}, "shares_at_the_fermi_level_percent": {"Rh 4d": 41, "Cu 3d": 32, "Au 5d": 1, "the rest": 26}, "states_at_the_fermi_level_per_eV_per_atom_of_its_element": {"Rh 4d": 1.31, "Cu 3d": 0.28, "Au 5d": 0.066}}, "ground_state": {"method": "r²SCAN", "program": "our DFT code", "energy_above_hull_meV_per_atom": 29, "magnetic_order": "none"}, "notes_on_the_results": {"notes": ["Within 1.5 eV of the Fermi level the density of states, per eV and atom and averaged over about 0.1 eV, is highest (2.18) at −0.90 eV. It stays above half of that from −1.13 to −0.43 eV. Within 1.5 eV of the Fermi level it is lowest (0.18) at +1.10 eV."]}, "run_times": {"this_property": ["Our DFT code, r²SCAN single point with density of states (20 atoms, 300 k-points, 1,296-point k-mesh for the density of states): 98 s on 16 vCPUs (Intel Xeon)."]}}